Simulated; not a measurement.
{"formula": "Ni3PdO6", "space_group": "R3", "property": "spontaneous polarisation and its reversal", "method": {"name": "r²SCAN+U (U = 2.4 eV on Ni), with a search for a non-polar structure from which the Berry phase could be followed, at 0 K", "program": "The DFT code, with our own scripts for that search", "known_error": "The error of these figures isn't known, since our tests against measurement counted no such run."}, "notes": ["Of three far references that were found, DFT was given only the two that a learned potential, PET-OMat, chose after relaxing each itself. No value here is the potential's.", "References were sought only in the crystal's primitive cell. An antipolar order that needs a larger cell wasn't tried, and could lie far lower, even below the crystal.", "The search can miss a real ferroelectric, as in our tests it did NaNO₂, which reverses by turning its groups.", "The remaining notes are on the crystal's structure and ground state.", "In our tests on oxides of divalent Mn or Ni, the gap in r²SCAN with a U was mostly too narrow, by up to 1.8 eV.", "r²SCAN+U can choose the wrong magnetic order, or give one to a crystal that really has none."], "caution": "Some of these results are doubtful; see the notes after them.", "values": {"spontaneous_polarisation_μC_per_cm2": null, "switching_barrier_upper_bound_meV_per_atom": null, "polar_well_depth_upper_bound_meV_per_atom": null, "ideal_switching_field_upper_bound_MV_per_cm": null}, "structure": {"cell": {"a": 4.979, "c": 13.544}, "sites": [["Ni", "3a", 0, 0, 0], ["Ni", "3a", 0, 0, 0.1977], ["Ni", "3a", 0, 0, 0.4869], ["Pd", "3a", 0, 0, 0.6855], ["O", "9b", 0.0015, 0.2972, 0.0887], ["O", "9b", 0.0224, 0.6983, 0.5941]], "relaxed_in": "r²SCAN+U (U = 2.4 eV on Ni)", "starting_structure": "a calculated one from the Alexandria database"}, "ground_state": {"method": "r²SCAN+U", "program": "dft", "energy_above_hull_meV_per_atom": 27, "magnetic_order": "ferromagnetic"}, "notes_on_the_results": {"notes": ["Those differ slightly, which adds to the error of any difference between the runs, and can by itself fail a check.", "This run failed a check, so its figures are only in these notes, as calculated, and aren't given as values. The non-polar structure that was found is so distant that, without a firm path to it, it says little of the polar well.", "No polarisation or barrier is given. The reference is a non-polar structure halfway to the reversed crystal, but it came out with no gap, or one under 0.15 eV, which in a magnet may be a failing of the calculation. Each atom is taken straight to a nearby place of its kind in the reversed copy, so routes on which a group turns far, and most on which layers slide, aren't tried.", "Relaxed with its symmetry held, the reference has space group C2/m, and came out 369 meV per atom above the crystal.", "With its own axes and origin, it has a = 8.337 Å, b = 5.82 Å, c = 5.259 Å and beta = 127.72°, with Ni at 2a (0, 0, 0), Ni at 2b (0, 0.5, 0), Ni at 2c (0, 0, 0.5), Pd at 2d (0, 0.5, 0.5), O at 4i (0.2533, 0, 0.0321) and O at 8j (0.0835, 0.2536, 0.3381).", "Another reference, in space group P-1, lies 387 meV per atom above the crystal. It gives no polarisation, since it came out with no gap, or one under 0.15 eV, which in a magnet may be a failing of the calculation.", "The reference lies so high that it says little of how firmly the crystal is polar, and no depth is given for the polar well.", "The search found only far references, which take a large shear, or a shift of over 1.2 Å for some atom or 0.56 Å as a root mean square. A real crystal may well not switch by so long a route.", "With a U this crystal's electrons have several states, which weren't searched again in the reference. That could therefore lie lower, so its energy, the well's depth and the field aren't given as values. Where a reference slides back into the crystal, it is relaxed again from a symmetric filling of the orbitals, which can leave it tens of meV per atom too high.", "The remaining notes are on the crystal's structure and ground state.", "The gap depends on the magnetic order: on the k-points of the final runs in r²SCAN+U, an order with opposed spins at +1.2 meV per Ni has a gap about 0.3 eV wider than the given order's."]}, "run_times": {"this_property": ["The learned potential PET-OMat, screening of polarisation-switching paths (10 atoms, 3 paths): 17 s on 4 vCPUs (AMD EPYC).", "r²SCAN+U relaxation, with its SCF unconverged (10 atoms, 6×6×6 k-mesh, spin-polarised, 4 steps): 8.4 min on 16 vCPUs (Intel Xeon).", "r²SCAN+U relaxation (10 atoms, 6×6×6 k-mesh, spin-polarised, 18 steps): 34 min on 16 vCPUs (Intel Xeon).", "r²SCAN+U relaxation, 4 runs (10 atoms, spin-polarised): from 36 s (392 k-points, 3 steps) to 2.8 min (6×6×6 k-mesh, 31 steps) on 16 vCPUs (Intel Xeon), summing to 6.7 min.", "r²SCAN+U single point (10 atoms, 10×10×10 k-mesh, spin-polarised): 96 s on 16 vCPUs (Intel Xeon).", "Together these used 14 vCPU-hours."]}}